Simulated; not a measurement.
{"formula": "Sr2Ti2SbAsOF2", "space_group": "I4mm", "property": "magnetic ground state among collinear orders", "method": {"name": "r²SCAN", "program": "dft", "known_error": "On insulators without a U in our tests, it told rightly whether a magnet has a net moment or is an antiferromagnet in 124 of 135, missed measured ordered moments by 0.4 μB on average, and gave an order to 9 of 22 that really have none. Its competing phases and elements may have used one too. Put on one zero, their energies agreed within 0.13 meV per atom in nine of ten, but about one magnetic run in fifty ended in another state."}, "notes": ["The moments are spins alone, and a site's is that within a sphere whose radius is about 0.4 of its atom's shortest bond.", "The values with spin–orbit coupling rest on a further run, with no atom moved and the spins started along c. All the others leave it out."], "caution": "Some of these results are doubtful; see the notes after them.", "structure": {"cell": {"a": 4.087, "c": 20.195}, "sites": [["Sr", "2a", 0, 0, 0], ["Sr", "2a", 0, 0, 0.3612], ["Ti", "4b", 0, 0.5, 0.1655], ["Sb", "2a", 0, 0, 0.766], ["As", "2a", 0, 0, 0.5784], ["O", "2a", 0, 0, 0.1615], ["F", "4b", 0, 0.5, 0.4287]], "relaxed_in": "r²SCAN", "starting_structure": "a calculated one from the Open Quantum Materials Database"}, "values": {"magnetic_order": "antiferromagnetic", "kind_of_order_is_decided_in_this_method": true, "net_moment_μB_per_formula_unit": 0.0, "site_moments_μB": {"Ti": [0.48, -0.48], "Sb": [0.06, -0.06, 0.0], "As": [0.03, -0.03, 0.0]}, "with_spin_orbit": {"sizes_of_spin_moments_μB": {"Ti": 0.47}}, "without_it_on_the_same_k_points": {"sizes_of_spin_moments_μB": {"Ti": 0.47}}, "list_of_orders": [{"order": "the ground state's order (spins opposed in half of the Ti–Ti pairs at 2.89 Å, half at 4.09 Å and half at 10.07 Å)", "energy_meV_per_magnetic_atom": -17.9}, {"order": "spins opposed in none of the Ti–Ti pairs at 2.89 Å, none at 4.09 Å and all at 10.07 Å", "energy_meV_per_magnetic_atom": -0.1}, {"order": "parallel spins", "energy_meV_per_magnetic_atom": 0}, {"order": "spins opposed in half of the Ti–Ti pairs at 2.89 Å, all at 4.09 Å and all at 10.07 Å (0.2 μB on Ti)", "energy_meV_per_magnetic_atom": 30}]}, "ground_state": {"method": "r²SCAN", "program": "dft", "energy_above_hull_meV_per_atom": 0}, "notes_on_the_results": {"notes": ["By their coarse meshes of k-points, the list's energies can be several meV off.", "Spins are opposed in half of the Ti–Ti pairs at 2.89 Å and in half at 4.09 Å. The pairs that O bridges at over 140° are Ti–O–Ti at 4.09 Å (176°), all opposed.", "This is the lowest state found from ten collinear starts. The list's distances and energies, per Ti, are from rougher runs with fewer k-points, on the structure relaxed from parallel spins. With the two compared states relaxed and with the full k-points, this state lies 25 meV per Ti below parallel spins. The list leaves out further states, from −2.1 up.", "In its magnetic order, a distortion shifts atoms by up to 0.03 Å, which is averaged out in the structure that is given.", "The ground state's band edges weren't searched for again with spin–orbit coupling, so its gap with that may be too wide.", "Without a U, the gap in r²SCAN of a compound with moments on an open d shell can be several times too narrow."]}}